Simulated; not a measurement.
{"formula": "Pr6MoO12", "space_group": "R-3", "property": "band gap", "method": {"name": "HSE06, without phonons or spin–orbit coupling", "program": "our DFT code", "known_error": "In our tests on 25 oxides of early transition metals to which it gave 2 to 4 eV, HSE06 missed the measured gap, mostly an edge of absorption, by 0.4 eV on average, and was usually too wide."}, "notes": ["HSE06's band edges were sought on its k-mesh, at points where the ground state's bands lie at or near their edges, and where its own levels pointed to a narrower gap. So a place that symmetry doesn't fix is usually taken from those bands, and is only rough.", "Real 4f levels can lie within the gap, and absorb light below it.", "Coordinates of k are in the reciprocal axes of the conventional cell.", "The remaining notes are on the crystal's structure and ground state.", "Pr is calculated as trivalent, with its 4f electrons held in the core, so their moment and levels are left out. Its PAW file is pslibrary's, regenerated with an added f projector that was set by agreement with VASP.", "Pr's filled 4f level can really lie above the anions' bands, and narrow the gap greatly. Pr₂O₃'s measured optical gap is 3.9 eV (quoted by Boust et al., arXiv:2110.00400), while in our test HSE06 gave 5.3 with Pr's 4f shell frozen."], "values": {"band_gap_eV": 3.51, "gap_type": "indirect", "valence_top_at": "near k = (0.5, −0.42, 0.17)", "conduction_bottom_at": "zone-boundary point k = (0.5, 0.5, 0)", "least_direct_gap_eV": 3.56, "least_direct_gap_at": "near k = (0.5, 0.27, 0.03)"}, "structure": {"cell": {"a": 10.224, "c": 9.827}, "sites": [["Pr", "18f", 0.0475, 0.2578, 0.6457], ["Mo", "3a", 0, 0, 0], ["O", "18f", 0.0379, 0.2265, 0.4037], ["O", "18f", 0.0401, 0.1766, 0.8928]], "relaxed_in": "r²SCAN", "starting_structure": "a calculated one from the Alexandria database"}, "ground_state": {"method": "r²SCAN", "program": "our DFT code", "energy_above_hull_meV_per_atom": 14, "band_gap_eV": 2.53, "magnetic_order_without_4f_moments": "none"}, "run_times": {"this_property": ["Our DFT code, HSE06 single point with band energies (19 atoms, 54 k-points, bands at 4 k-points): 8.0 min on 16 vCPUs (Intel Xeon)."]}}